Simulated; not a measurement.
{"formula": "C22H22MnN8O6S2", "space_group": "P-1", "property": "electronic permittivity and Born charges", "method": {"name": "HSE06 perturbation theory, with the ions held, on the structure from r²SCAN+rVV10, in its magnetic order", "program": "dft", "known_error": "In our tests of HSE06 on 15 magnetic insulators, beside four in which it gave no value or didn't finish, the electronic permittivity was typically 6% from the measured one, and no crystal's mean error was much over 10%, except in two compounds of Eu, whose values were 20 and 51% too high, but no tested crystal was molecular or hydrogen-bonded or was made of layers or chains."}, "notes": ["The indices and the reflectance, at normal incidence, hold well below the gap and above the vibrations, and the polarisability is by Clausius and Mossotti's relation. A single permittivity is a mean over directions, and the single index and the reflectance follow from the mean electronic permittivity. The principal indices are listed lowest first, and the birefringence is their spread.", "Tensors have x along a and y in the plane of a and b, and a Born tensor is that of the atom at its site's listed position, with a row for each direction of the field. An element's sites are numbered in the structure's order.", "The structure's stability wasn't tested in HSE06.", "The remaining notes are on the crystal's structure and ground state.", "Without a U, the gap in r²SCAN+rVV10 of a compound with moments on an open d shell can be several times too narrow.", "r²SCAN+rVV10 can choose the wrong magnetic order, or give one to a crystal that really has none."], "caution": "Some of these results are doubtful; see the notes after them.", "structure": {"cell": {"a": 7.876, "b": 9.708, "c": 9.922, "alpha": 59.76, "beta": 85.48, "gamma": 75.18}, "sites": [["Mn", "1a", 0, 0, 0], ["C", "2i", 0.1416, 0.9438, 0.7111], ["C", "2i", 0.1656, 0.1766, 0.674], ["C", "2i", 0.1808, 0.2572, 0.0122], ["C", "2i", 0.1902, 0.0276, 0.5611], ["C", "2i", 0.2466, 0.6105, 0.621], ["C", "2i", 0.2595, 0.5973, 0.4892], ["C", "2i", 0.3381, 0.0087, 0.1537], ["C", "2i", 0.3959, 0.555, 0.7208], ["C", "2i", 0.4166, 0.1093, 0.1717], ["C", "2i", 0.4233, 0.5293, 0.4493], ["C", "2i", 0.4438, 0.5154, 0.3123], ["O", "2i", 0.1426, 0.4781, 0.2667], ["O", "2i", 0.1801, 0.7563, 0.1386], ["O", "2i", 0.3293, 0.5699, 0.0463], ["N", "2i", 0.1264, 0.0381, 0.7804], ["N", "2i", 0.1905, 0.1023, 0.0536], ["N", "2i", 0.2054, 0.1748, 0.5401], ["N", "2i", 0.315, 0.2659, 0.0812], ["H", "2i", 0.0816, 0.3639, 0.9326], ["H", "2i", 0.1181, 0.8227, 0.7747], ["H", "2i", 0.1644, 0.2796, 0.6889], ["H", "2i", 0.1196, 0.6618, 0.6497], ["H", "2i", 0.1435, 0.6401, 0.4139], ["H", "2i", 0.2175, 0.2757, 0.436], ["H", "2i", 0.2141, 0.9971, 0.4696], ["H", "2i", 0.3351, 0.3718, 0.0685], ["H", "2i", 0.3778, 0.877, 0.2038], ["H", "2i", 0.3855, 0.5666, 0.8242], ["H", "2i", 0.466, 0.9145, 0.7633], ["S", "2i", 0.2606, 0.5852, 0.1802]], "relaxed_in": "r²SCAN+rVV10", "starting_structure": "a measured one from the Crystallography Open Database"}, "values": {"electronic_permittivity": 2.63, "refractive_index": 1.62, "principal_refractive_indices": [1.556, 1.625, 1.678], "birefringence": 0.122, "reflectance_below_the_gap": 0.056, "electronic_polarisability_Å3_per_formula_unit": 53.1, "electronic_permittivity_tensor": [[2.58, -0.04, 0.14], [-0.04, 2.62, 0.12], [0.14, 0.12, 2.68]], "born_charges_e": [{"site": "Mn", "mean": 2.55, "tensor": [[2.54, -0.14, 0.16], [-0.06, 2.38, -0.08], [0.14, -0.15, 2.72]]}, {"site": "C1", "mean": 0.01, "tensor": [[-0.2, 0.03, -0.09], [0.1, 0.16, -0.05], [-0.06, 0.22, 0.08]]}, {"site": "C2", "mean": 0.23, "tensor": [[0.15, 0.07, -0.26], [-0.01, -0.12, -0.08], [-0.27, -0.13, 0.67]]}, {"site": "C3", "mean": 0.26, "tensor": [[0.3, 0.54, 0.01], [0.46, 0.48, 0.09], [0.03, 0.07, -0.01]]}, {"site": "C4", "mean": -0.01, "tensor": [[-0.13, 0.2, -0.07], [0.09, 0.12, -0.03], [-0.15, -0.22, -0.01]]}, {"site": "C5", "mean": -0.11, "tensor": [[0.09, -0.13, 0.01], [-0.18, -0.14, -0.03], [-0.03, -0.09, -0.26]]}, {"site": "C6", "mean": -0.05, "tensor": [[-0.02, -0.05, 0.06], [-0.07, -0.11, 0.03], [-0.01, 0.09, -0.02]]}, {"site": "C7", "mean": 0.01, "tensor": [[0.07, -0.14, 0.23], [0.13, 0.03, 0.05], [0.11, -0.14, -0.08]]}, {"site": "C8", "mean": -0.08, "tensor": [[-0.09, -0.02, -0.04], [0.12, -0.11, 0.08], [0.17, -0.06, -0.04]]}, {"site": "C9", "mean": -0.03, "tensor": [[-0.13, 0.17, -0.12], [-0.07, 0.22, -0.27], [-0.01, -0.08, -0.19]]}, {"site": "C10", "mean": -0.05, "tensor": [[-0.22, 0.05, -0.11], [0, 0.06, 0.04], [-0.25, 0.11, 0]]}, {"site": "C11", "mean": -0.34, "tensor": [[-0.34, 0, -0.08], [-0.03, -0.31, 0], [-0.08, 0.07, -0.37]]}, {"site": "O1", "mean": -1.58, "tensor": [[-1.93, -0.5, 0.37], [-0.28, -1.24, 0.37], [0.1, 0.4, -1.57]]}, {"site": "O2", "mean": -1.6, "tensor": [[-1.19, 0.5, -0.4], [0.37, -2.22, 0.42], [-0.39, 0.79, -1.39]]}, {"site": "O3", "mean": -1.57, "tensor": [[-0.97, -0.1, 0.05], [0.04, -1.79, -0.74], [0.09, -0.69, -1.95]]}, {"site": "N1", "mean": -0.72, "tensor": [[-0.62, 0, 0.19], [0.01, -0.53, -0.01], [0.21, -0.12, -1.01]]}, {"site": "N2", "mean": -0.71, "tensor": [[-0.88, -0.36, -0.08], [-0.38, -0.75, -0.11], [-0.08, -0.09, -0.51]]}, {"site": "N3", "mean": -0.56, "tensor": [[-0.45, -0.1, 0.33], [-0.04, -0.25, 0.34], [0.37, 0.32, -0.99]]}, {"site": "N4", "mean": -0.58, "tensor": [[-0.44, -0.51, 0.08], [-0.43, -1.09, 0.01], [0.11, -0.09, -0.21]]}, {"site": "H1", "mean": 0.22, "tensor": [[0.28, -0.05, 0.05], [-0.06, 0.11, 0.03], [0.05, 0.01, 0.27]]}, {"site": "H2", "mean": 0.15, "tensor": [[0.22, -0.1, 0.02], [-0.1, 0.06, 0.09], [0.05, 0.02, 0.19]]}, {"site": "H3", "mean": 0.17, "tensor": [[0.26, 0.01, 0], [-0.04, 0.1, -0.02], [0.03, -0.01, 0.15]]}, {"site": "H4", "mean": 0.11, "tensor": [[0.08, 0.11, 0], [0.12, 0.12, -0.06], [0, -0.06, 0.12]]}, {"site": "H5", "mean": 0.15, "tensor": [[0.11, -0.02, -0.03], [-0.04, 0.18, -0.03], [-0.01, -0.02, 0.15]]}, {"site": "H6", "mean": 0.62, "tensor": [[0.43, 0.19, -0.24], [0.04, 0.53, -0.5], [-0.1, -0.41, 0.89]]}, {"site": "H7", "mean": 0.17, "tensor": [[0.23, -0.07, 0.04], [-0.02, 0.13, -0.05], [0.01, 0.01, 0.14]]}, {"site": "H8", "mean": 0.68, "tensor": [[0.36, 0.31, -0.13], [0.3, 1.29, 0.04], [-0.08, 0.23, 0.38]]}, {"site": "H9", "mean": 0.13, "tensor": [[0.14, 0.04, -0.05], [0.06, 0.11, 0.03], [-0.08, 0.03, 0.16]]}, {"site": "H10", "mean": 0.22, "tensor": [[0.15, 0, -0.03], [-0.01, 0.24, 0.07], [-0.01, 0.07, 0.28]]}, {"site": "H11", "mean": 0.18, "tensor": [[0.25, -0.06, 0.02], [-0.07, 0.11, 0.02], [-0.01, 0.04, 0.18]]}, {"site": "S", "mean": 3.42, "tensor": [[3.22, 0.04, 0.18], [0.03, 3.43, 0.35], [0.21, -0.19, 3.61]]}]}, "ground_state": {"method": "r²SCAN+rVV10", "program": "dft", "energy_above_hull_meV_per_atom": 211, "magnetic_order": "ferromagnetic", "kind_of_order_is_decided_in_this_method": false}, "notes_on_the_results": {"notes": ["Where the gap without exact exchange is narrow or closed, as it is here, HSE06's electronic permittivity can be far off.", "The remaining notes are on the crystal's structure and ground state.", "The magnetic order is undecided, since the lowest states are too close to rank with confidence. The spins lie 7.9 Å or more apart and hardly couple, so they would be paramagnetic at all but the lowest temperatures."]}, "run_times": {"this_property": ["HSE06 single point (61 atoms, 18 k-points, spin-polarised): 82 s on 16 vCPUs (Intel Xeon).", "HSE06 DFPT permittivity and Born charges with their ground state (61 atoms, 18 k-points, further k-points of its own for the field's response, spin-polarised): 17 min on 32 vCPUs (Intel Xeon).", "Together these used 9.4 vCPU-hours."]}}